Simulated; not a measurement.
{"film": "amorphous Ga–Zn oxide (Ga:Zn = 1:5)", "defect": "an oxygen vacancy", "method": "Plane-wave PAW DFT in VASP 6.6.1, with the potentials In_d, Ga_d_GW, Zn, O and H, at 450 eV, in a periodic amorphous cell of about 72 metal atoms, made self-consistent at the one k-point (¼, ¼, ¼). Each run begins with a rough one in PBEsol, which in a charged cell gives a BRMIX warning, as it starts from neutral atoms. Every run is a single point at a structure that r²SCAN relaxed in our DFT code, in a cell that a learned potential had quenched. A defect's structure is a minimum from a search about one site. It needn't be the lowest there, nor its charge the stable one. The cell has one defect for about 100 O, and a uniform background cancels any charge. Its O are matched to the perfect film's by the least movement, which also names any vacant site, and a distance from the defect is from the nearest of that site and its H. r²SCAN and LAK are meta-GGAs, and HSE06 is a screened hybrid. A shift is a core electron's binding energy, as XPS sees it, less its element's mean in the perfect cell. An initial-state shift has no hole, and is that of the depth of r²SCAN's 1s level, for the metals too. A shift with the hole comes from the cost in total energy of taking an electron from one atom's O 1s, In 3d, Ga 2p or Zn 2p shell and out of the cell, while the valence electrons relax, without spin, and the atoms and the other core electrons are held. That cost less the 1s level's depth is set against its mean over eight O, or two atoms of that metal, drawn at random from the perfect cell, and the difference is added to the initial-state shift. A defect's cell is aligned with the perfect one on the levels of the half of the atoms that lie furthest from the defect. The atoms described are any hydroxyl's O, the nearest metal to any H on metal and, where electrons are trapped, the nearby metal or pair of metals whose spheres gain most s electrons in r²SCAN. Beside an H, those must also match the metals that hold the electrons in our DFT code. If that leaves no O or no metal, the most changed one is added, which is that within 4 Å whose 1s level the defect moves most, up or down. In, Ga and Zn count as bonded to O within 2.65, 2.35 and 2.5 Å, and to H within 2.45, 2.2 and 2.25, and H to O within 1.3.", "film's_making": "The film is modelled by 7 cubic, periodic and stoichiometric cells of 150 atoms, with no surface and no hydrogen of their own. A learned potential cooled each from a melt, at 30 K/ps from 1,900 to 700 K, at no pressure. Most compositions were cooled more slowly, but those like this one then tend to crystallise. 1 more of this film's cells was dropped for beginning to crystallise. r²SCAN relaxed the cells to zero pressure, though a cube keeps a shear stress of about 1 GPa, and aged them: it put a vacancy (neutral, and +2) or a proton at each O, or a hydride beside each metal atom, relaxed, undid that and relaxed again, and kept any form that was over 0.04 eV lower with no O–O or metal–metal bond. A wider search can still find lower ones. A sputtered or ALD film isn't made so, and its structure may differ.", "known_errors": "An initial-state shift can have the wrong sign beside a defect: in our first 450 or so defects, r²SCAN's hole added 0.4 to 1.0 eV at a hydroxyl, and took 0.3 to 1.0 eV from a metal with trapped electrons, 0.2 ± 0.1 from a hydride's metal and 0.1 ± 0.2 from an O beside a vacancy. Beside a charged defect that was alone, with no free carriers, the shifts would be roughly 0.2 eV higher for each positive charge and lower for each negative one, which can be 100% of them, and that isn't added. The few drawn atoms leave the zero of the shifts with a hole unsure by about 0.04 eV, or 8% of a shift of 0.5 eV. In five defects' cells, a cutoff of 600 eV or four k-points moved r²SCAN's shifts by at most 0.01 eV, or 2% of their mean size. Between gases, such shifts were within about 5% of those of PySCF with all electrons, though each metal had only two or three gases. No larger cell was tried, and no second code has repeated a film.", "lab_check": "Against hydroxyls' measured O 1s shifts in eight crystalline hydroxides and oxyhydroxides, r²SCAN's were 14% (0.16 eV) off on average, mostly too small, which passes our bar of 25%. LAK's and HSE06's were 12% off. In amorphous InGaZnO₄, ZnGa₂O₄ and ZnAl₂O₄, seven separations of O 1s from a metal's line, less the same in that metal's own oxide, were 92% (0.23 eV) off in r²SCAN, which misses that bar, though the sources themselves scatter by 0.1 to 0.3 eV. The shifts of metal–metal bonds in GaSe and InSe had the right sign and were 33% too small, but are too few for a test. No shift at a vacancy or a hydride was checked.", "series": "XPS shifts: oxygen vacancies in amorphous Ga–Zn oxide (Ga:Zn = 1:5)", "cell": {"name": "cell 6, site 113", "atoms_with_no_defect": "Ga12 Zn60 O78", "side_Å": 12.24, "film's_density_g/cm³": 5.27}, "charge": "0", "metals_about_the_vacant_site_in_the_perfect_film": "GaZn3", "atoms_within_4_Å_of_the_defect_or_described_below,_by_their_numbers_in_this_cell,_xyz_in_Å": "the vacant site: 0.00 0.00 0.00; Ga 0: -0.28 1.52 -0.02; Zn 52: 0.81 -0.17 1.35; O 110: 0.77 -2.12 0.84; O 79: -2.12 1.17 0.08; O 137: 0.16 1.89 -1.81; Zn 53: -2.62 -0.52 -0.56; Zn 58: 1.63 -2.13 -0.87; O 94: -0.33 0.04 3.07; Zn 35: 1.30 0.69 -2.75; O 97: 2.42 -0.66 -1.88; Zn 64: -0.98 -2.60 1.48; O 74: -2.62 -1.46 1.22; O 93: 2.77 -0.65 1.57; Zn 27: 3.33 0.06 -0.18; O 102: -2.16 -1.88 -1.80; O 115: -0.06 3.36 0.57; Zn 45: -2.31 -0.16 2.67; Zn 33: 1.81 2.95 1.21; O 117: 0.19 -3.20 -1.92; Ga 11: -0.82 -2.06 -3.08; O 119: -0.01 -0.55 -3.83; O 108: 3.44 1.88 0.61; O 123: 1.78 2.03 2.93", "about_this_form": ["In r²SCAN this form's highest filled level lies 0.3 to 0.7 eV under the conduction edge. "], "atoms": [{"line": "O 1s of atom 79", "is": "the most changed O within 4 Å", "neighbours_(and_how_many_O_each_metal_has)": "Zn at 1.87 Å (4 O), Ga at 1.87 Å (3 O), Zn at 1.91 Å (4 O)", "from_the_defect_Å": 2.42, "in_the_perfect_film": "Ga at 1.87 Å (4 O), Zn at 1.96 Å (4 O), Zn at 1.99 Å (4 O), Ga at 2.21 Å (5 O)", "moved_from_there_Å": 0.68, "initial-state_shift_in_r²SCAN_eV": -0.28, "of_which_the_change_from_the_perfect_film_eV": -0.56, "shift_with_the_hole_eV": {"r²SCAN": -0.29, "LAK": -0.31, "HSE06": -0.34}}, {"line": "Ga 2p of atom 0", "is": "a metal with a share of the trapped electrons", "neighbours": "O at 1.87, 1.88 and 1.94 Å; nearest metal Zn at 2.44 Å", "from_the_defect_Å": 1.55, "in_the_perfect_film": "O at 1.81, 1.86, 1.86 and 1.87 Å; nearest metal Zn at 2.73 Å", "moved_from_there_Å": 0.56, "s_electrons_gained_in_r²SCAN": 0.1, "initial-state_shift_in_r²SCAN_eV": -0.32, "of_which_the_change_from_the_perfect_film_eV": -0.4, "shift_with_the_hole_eV": {"r²SCAN": -0.81, "LAK": -0.85, "HSE06": -0.9}}, {"line": "Zn 2p of atom 52", "is": "a metal with a share of the trapped electrons", "neighbours": "O at 2.02, 2.02 and 2.07 Å; nearest metal Ga at 2.44 Å", "from_the_defect_Å": 1.59, "in_the_perfect_film": "O at 1.94, 1.94, 2.01 and 2.05 Å; nearest metal Zn at 2.84 Å", "moved_from_there_Å": 0.49, "s_electrons_gained_in_r²SCAN": 0.07, "initial-state_shift_in_r²SCAN_eV": 0.28, "of_which_the_change_from_the_perfect_film_eV": 0.31, "shift_with_the_hole_eV": {"r²SCAN": -0.39, "LAK": -0.44, "HSE06": -0.52}}], "other_atoms_within_4_Å": {"columns": "the atom (and its neighbours), its distance from the defect in Å, its initial-state shift in r²SCAN, and the change in that from the perfect film, in eV", "rows": ["O 110 (Zn4) 2.41 -0.33 0.06", "O 137 (GaZn2) 2.62 -0.33 -0.10", "Zn 53 (4 O) 2.72 0.29 0.14", "Zn 58 (4 O) 2.82 0.66 0.05", "O 94 (GaZn3) 3.09 0.07 -0.38", "Zn 35 (4 O) 3.12 0.02 -0.11", "O 97 (Zn4) 3.14 0.50 -0.04", "Zn 64 (4 O) 3.15 -0.50 -0.14", "O 74 (Zn4) 3.23 0.05 -0.31", "O 93 (Zn4) 3.25 -0.59 -0.06", "Zn 27 (4 O) 3.34 0.08 0.00", "O 102 (GaZn3) 3.38 0.37 -0.15", "O 115 (GaZn3) 3.41 0.08 -0.52", "Zn 45 (4 O) 3.53 0.06 -0.21", "Zn 33 (4 O) 3.66 -0.23 -0.11", "O 117 (Ga2Zn2) 3.74 0.89 0.12", "Ga 11 (4 O) 3.80 0.45 -0.01", "O 119 (GaZn3) 3.87 0.92 -0.05", "O 108 (Zn4) 3.96 0.04 -0.07", "O 123 (GaZn3) 3.99 -0.29 -0.15"]}, "initial-state_shifts_in_r²SCAN_of_the_cell's_77_O": {"mean_change_from_the_perfect_film_of_the_13_within_4_Å_eV": -0.17, "greatest_eV": {"here": 0.92, "at_the_same_sites_in_the_perfect_film": 0.97}, "number_over_+0.8_eV": {"here": 2, "at_the_same_sites_in_the_perfect_film": 1}}, "mean_seconds_for_one_hole_on_16_vCPUs,_with_the_last_two_starting_from_r²SCAN's_orbitals": {"the start in PBEsol": 158, "r²SCAN": 229, "LAK": 370, "HSE06": 1986}, "run_times": ["r²SCAN ground state, with core levels and field gradients, in VASP, 2 runs (149 to 150 atoms): 303 to 452 s each on 16 vCPUs (AMD EPYC, Intel Xeon).", "single points with a core hole in r²SCAN, then LAK, then HSE06, in VASP, 3 runs (149 atoms): 2,502 to 2,924 s each on 16 vCPUs (AMD EPYC, Intel Xeon).", "LAK ground state, with core levels and field gradients, in VASP (149 atoms): 545 s on 16 vCPUs (AMD EPYC).", "HSE06 ground state, with core levels and field gradients, in VASP (149 atoms): 2,421 s on 16 vCPUs (Intel Xeon)."]}